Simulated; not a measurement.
{"formula": "ScNi2Zn", "space_group": "Fm-3m", "property": "relaxed structure and formation energy", "method": {"name": "r²SCAN", "program": "dft", "known_error": "On alloys and other crystals with few anions or none in our tests, it missed measured formation enthalpies by 0.05 eV per atom and volumes by 1.5% on average. Its competing phases and elements may have used any of our builds. Put on one zero, their energies agreed within 0.13 meV per atom in nine of ten, but about one magnetic run in fifty ended in another state."}, "notes": ["A learned potential took the relaxation's first steps, and DFT finished it. No distortion of lower symmetry was looked for, except any that an order of spins or orbitals brings, so the crystal may be unstable against one.", "The hull is built from a list of measured and predicted phases of these elements, in the same method. Most of those were relaxed by a learned potential and then loosely by DFT, which in a few left the potential's cell as it was.", "In our tests the cohesive energies of 22 transition metals missed by 0.4 eV per atom on average, and a compound carries its elements' errors in proportion.", "The states at the Fermi level are averaged over about 0.1 eV.", "The formation energy is relative to hcp Sc (ferromagnetic in r²SCAN, unlike the real metal; the moments lower that metal by about 40 meV per Sc atom), ferromagnetic fcc Ni and hcp Zn.", "Our list of phases has no other structure of this formula, so none was compared.", "The relaxed crystal is itself among the listed phases, one from the Materials Project."], "values": {"formation_energy_eV_per_atom": -0.397, "energy_above_hull_meV_per_atom": 48, "cohesive_energy_eV_per_atom": 4.1, "band_gap_eV": 0.0, "states_at_fermi_level_per_eV_per_atom": 0.69, "unenhanced_sommerfeld_coefficient_mJ_per_K2_per_mol_of_atoms": 1.62, "density_g_per_cm3": 7.08, "volume_Å3_per_atom": 13.36, "magnetic_order": "none", "dimensions_of_bonding": 3, "is_polar": false, "nearest_neighbours_Å": {"Ni–Zn": 2.59, "Sc–Ni": 2.59}, "neighbours": {"Sc": "8 Ni at 2.59 Å and 6 Zn at 2.99 Å", "Ni": "4 Sc at 2.59 Å, 4 Zn at 2.59 Å and 6 Ni at 2.99 Å", "Zn": "8 Ni at 2.59 Å and 6 Sc at 2.99 Å"}, "lowest_mixture_of_other_formulas": [{"formula": "Sc3Ni6Zn2", "space_group": "Im-3m", "share_of_atoms": 0.786, "formation_energy_eV_per_atom": -0.463, "structure_is_from": "Alexandria"}, {"formula": "ScNi2Zn3", "space_group": "Imm2", "share_of_atoms": 0.214, "formation_energy_eV_per_atom": -0.379, "structure_is_from": "our own calculations"}], "energy_above_that_mixture_meV_per_atom": 48}, "structure": {"cell": {"a": 5.979}, "sites": [["Sc", "4a", 0, 0, 0], ["Ni", "8c", 0.25, 0.25, 0.25], ["Zn", "4b", 0.5, 0.5, 0.5]], "relaxed_in": "r²SCAN", "before_relaxation": {"source": "a calculated one from the Materials Project", "space_group": "Fm-3m", "cell": {"a": 5.986}, "sites": [["Sc", "4a", 0, 0, 0], ["Ni", "8c", 0.25, 0.25, 0.25], ["Zn", "4b", 0.5, 0.5, 0.5]]}}, "notes_on_the_results": {"notes": ["Weak moments appear on a coarse mesh of k-points, but not on the finest."]}, "run_times": {"relaxation_and_ground_state": ["The learned potential PET-OMat, first guess at the structure, which DFT may not use (4 atoms): 9 s on 4 vCPUs (AMD EPYC).", "r²SCAN single point, 10 runs: from 5 s (4 atoms, 9×9×9 k-mesh, light settings) to 31 s (8 atoms, 432 k-points, spin-polarised, light settings) on 4 vCPUs (AMD EPYC), summing to 2.5 min.", "r²SCAN relaxation, 2 runs (4 atoms, 5 steps): 13 s (9×9×9 k-mesh, spin-polarised) and 16 s (16×16×16 k-mesh) on 4 vCPUs (AMD EPYC).", "r²SCAN relaxation, 2 runs (4 atoms, 16×16×16 k-mesh, spin-polarised, 5 steps): 16 s each on 16 vCPUs (AMD EPYC).", "r²SCAN single point with band energies (4 atoms, 9×9×9 k-mesh, bands at 145 k-points): 7 s on 4 vCPUs (AMD EPYC).", "Together these used 22 vCPU-minutes."]}}